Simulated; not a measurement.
{"formula": "SrCa2Au", "space_group": "Pnma", "property": "magnetic moments under pressure", "method": {"name": "r²SCAN, from cells of slightly less and more volume with the shape and atoms relaxed, at 0 K", "program": "dft", "known_error": "In our tests of r²SCAN on three strongly magnetic metals, the net moment's fall with pressure was within 12% of the measured one in two of them, but three times too small in YFe₂, and in 29 crystals whose d ln m/d ln V was 1 or more, another meta-GGA found no magnetic order in half, and typically differed by a factor of two in the rest."}, "notes": ["The values leave out spin–orbit coupling."], "caution": "Some of these results are doubtful; see the notes after them.", "values": {"log_moment_slope_with_log_volume": null, "hydrostatic_bulk_modulus_GPa": 18.9}, "structure": {"cell": {"a": 8.056, "b": 10.205, "c": 6.848}, "sites": [["Sr", "4c", 0.0353, 0.25, 0.1362], ["Ca", "8d", 0.1701, 0.0668, 0.6591], ["Au", "4c", 0.3809, 0.25, 0.925]], "relaxed_in": "r²SCAN", "starting_structure": "a calculated one from the Alexandria database"}, "ground_state": {"method": "r²SCAN", "program": "dft", "energy_above_hull_meV_per_atom": 21, "magnetic_order": "ferromagnetic"}, "notes_on_the_results": {"notes": ["With 2% less and more volume (steps of 0.02 in ln V), and the shape and atoms relaxed, in the same magnetic order, the pressure changes by +0.40 and −0.36 GPa, which is a bulk modulus of 18.9 GPa. Each 1% of volume changes a by −0.14%, b by 0.83% and c by 0.31%.", "The integral of the spin density's size, which is 0.29 μB per atom, changes by −1.13% when squeezed and by −0.25% when stretched. Those make no single slope, as where the spin state changes. The squeezed side alone gives a d ln m/d ln V of 0.56 and the stretched side −0.13, and neither counts as a result.", "In this method a strain lowers the structure's energy, so it is mechanically unstable, and these results are for it with its symmetry kept.", "The remaining notes are on the crystal's structure and ground state.", "DFT often gives a metal weak moments that the real one lacks, so this one's may not be real.", "The moments vanish in a run with spin–orbit coupling, so the magnetic order that is given may exist only without it."]}, "run_times": {"this_property": ["r²SCAN relaxation in a fixed cell, 8 runs (16 atoms, 160 k-points, spin-polarised): from 49 s (1 step) to 6.2 min (4 steps) on 16 vCPUs, summing to 17 min."]}}